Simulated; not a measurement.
{"formula": "MnZrO3", "space_group": "P6_3cm", "property": "electric field gradients and quadrupole couplings", "method": {"name": "r²SCAN+U (U = 1.7 eV on Mn)", "program": "dft", "known_error": "In our tests on 74 crystals, none a known magnet or with a U, 83 quadrupole couplings lay typically 10% from the measured ones, but small ones can be far off, and in four salts with nearly degenerate d orbitals Fe's Mössbauer splittings were mostly 1.6 to 3 times too large."}, "notes": ["The gradients are for atoms at rest. Vzz is the tensor's principal value of largest size. A coupling is the size of eQVzz/h, for the isotope's tabulated quadrupole moment Q (Stone, IAEA, INDC(NDS)-0833, 2021). A site's number counts its element's sites in the structure's order.", "The gradients are those of the magnetic state, whose order, uneven filling of the orbitals or slight distortion can give a site a gradient or an asymmetry that the structure's symmetry forbids. Where it makes a site's atoms differ, the largest is given. An NQR line leaves out the hyperfine field of that order, which would split it.", "The remaining notes are on the crystal's structure and ground state.", "In our tests on oxides of divalent Mn or Ni, the gap in r²SCAN with a U was mostly too narrow, by up to 1.8 eV.", "r²SCAN+U can choose the wrong magnetic order, or give one to a crystal that really has none."], "caution": "Some of these results are doubtful; see the notes after them.", "values": {"sites": {"Mn": {"Vzz_1e21_V_per_m2": -3.2, "asymmetry": 0.79, "isotope": "55Mn", "quadrupole_coupling_size_MHz": 25.5, "highest_NQR_line_MHz": 7.0}, "Zr1": {"Vzz_1e21_V_per_m2": -6.51, "asymmetry": 0.03, "isotope": "91Zr", "quadrupole_coupling_size_MHz": 27.7, "highest_NQR_line_MHz": 8.31}, "Zr2": {"Vzz_1e21_V_per_m2": 2.27, "asymmetry": 0.05, "isotope": "91Zr", "quadrupole_coupling_size_MHz": 9.67, "highest_NQR_line_MHz": 2.9}, "O1": {"Vzz_1e21_V_per_m2": -0.99, "asymmetry": 0.22, "isotope": "17O", "quadrupole_coupling_size_MHz": 0.612, "highest_NQR_line_MHz": 0.182}, "O2": {"Vzz_1e21_V_per_m2": 0.54, "asymmetry": 0.35, "isotope": "17O", "quadrupole_coupling_size_MHz": 0.334, "highest_NQR_line_MHz": 0.098}, "O3": {"Vzz_1e21_V_per_m2": 1.2, "asymmetry": 0.86, "isotope": "17O", "quadrupole_coupling_size_MHz": 0.741, "highest_NQR_line_MHz": 0.201}, "O4": {"Vzz_1e21_V_per_m2": -1.21, "asymmetry": 0.28, "isotope": "17O", "quadrupole_coupling_size_MHz": 0.747, "highest_NQR_line_MHz": 0.221}}}, "structure": {"cell": {"a": 5.915, "c": 12.103}, "sites": [["Mn", "6c", 0.3364, 0, 0], ["Zr", "2a", 0, 0, 0.2163], ["Zr", "4b", "1/3", "2/3", 0.2742], ["O", "2a", 0, 0, 0.0451], ["O", "4b", "1/3", "2/3", 0.4492], ["O", "6c", 0.2926, 0, 0.8168], ["O", "6c", 0.3749, 0, 0.1764]], "relaxed_in": "r²SCAN+U (U = 1.7 eV on Mn)", "starting_structure": "a calculated one from the Alexandria database"}, "ground_state": {"method": "r²SCAN+U", "program": "dft", "energy_above_hull_meV_per_atom": 10, "magnetic_order": "ferrimagnetic", "kind_of_order_is_decided_in_this_method": false}, "notes_on_the_results": {"notes": ["By Löwdin's projections, Mn's d orbitals hold 5.25 electrons, and dxy + dx²−y² − (dxz + dyz)/2 − dz² is −0.02, with z along the axis of Vzz. These counts move charge from anions to cations, so they compare only between sites with like neighbours, and to about 0.03 electron. A positive imbalance makes Vzz more positive, but uneven p orbitals, which aren't counted, often outweigh it.", "Where the asymmetry is near 1, Vzz's sign and axis say little.", "The remaining notes are on the crystal's structure and ground state.", "The magnetic order is undecided, since the lowest states are too close to rank with confidence.", "The gap depends on the order: in r²SCAN+U and on the same k-points, another state, with opposed spins and no net moment, has a gap that is 0.08 eV wider.", "A non-collinear magnetic order, of which none was calculated, is likely to be lower."]}, "run_times": {"this_property": ["r²SCAN+U single point with electric field gradients (30 atoms, 144 k-points, spin-polarised): 2.0 min on 16 vCPUs (Intel Xeon).", "r²SCAN+U single point (30 atoms, 144 k-points, spin-polarised): 2.1 min on 16 vCPUs (Intel Xeon).", "Together these used 66 vCPU-minutes."]}}